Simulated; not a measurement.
{"film": "amorphous Ga₂O₃", "defect": "one added H", "method": "Plane-wave PAW DFT in VASP 6.6.1, with the potentials In_d, Ga_d_GW, Zn, O and H, at 450 eV, in a periodic amorphous cell of about 72 metal atoms, made self-consistent at the one k-point (¼, ¼, ¼). Each run begins with a rough one in PBEsol, which in a charged cell gives a BRMIX warning, as it starts from neutral atoms. Every run is a single point at a structure that r²SCAN relaxed in our DFT code, in a cell that a learned potential had quenched. A defect's structure is a minimum from a search about one site. It needn't be the lowest there, nor its charge the stable one. The cell has one defect for about 100 O, and a uniform background cancels any charge. Its O are matched to the perfect film's by the least movement, which also names any vacant site, and a distance from the defect is from the nearest of that site and its H. r²SCAN and LAK are meta-GGAs, and HSE06 is a screened hybrid. A quadrupole coupling, as NMR sees it, is C_Q = eQV_zz/h, where V_zz is the largest principal value in size of the electric field gradient at the nucleus, with the atoms at rest and no spin. η is that tensor's asymmetry, from 0 to 1, and near 1 the sign of C_Q means little. Q is 2.85783 for ²H, −25.58 for ¹⁷O, 772 for ¹¹⁵In, 107 for ⁷¹Ga and 122 for ⁶⁷Zn, in mb (Pyykkö, Mol. Phys. 116, 1328, 2018), the last good to 8%. The cores are frozen, so their polarisation is left out. The atoms described are any H, any hydroxyl's O, the nearest metal to any H on metal and, where electrons are trapped, the nearby metal or pair of metals whose spheres gain most s electrons in r²SCAN. Beside an H, those must also match the metals that hold the electrons in our DFT code. If that leaves no O or no metal, the most changed one is added, which is that within 4 Å whose 1s level the defect moves most, up or down. In, Ga and Zn count as bonded to O within 2.65, 2.35 and 2.5 Å, and to H within 2.45, 2.2 and 2.25, and H to O within 1.3.", "film's_making": "The film is modelled by 8 cubic, periodic and stoichiometric cells of 180 atoms, with no surface and no hydrogen of their own. A learned potential cooled each from a melt, at 10 K/ps from 1,900 to 700 K, at no pressure. r²SCAN relaxed the cells to zero pressure, though a cube keeps a shear stress of about 1 GPa, and aged them: it put a vacancy (neutral, and +2) or a proton at each O, or a hydride beside each metal atom, relaxed, undid that and relaxed again, and kept any form that was over 0.04 eV lower with no O–O or metal–metal bond. A wider search can still find lower ones. A sputtered or ALD film isn't made so, and its structure may differ.", "known_errors": "Against PySCF's r²SCAN with all electrons in 11 small molecules, the gradients at In, Ga and Zn were on average 10 to 12% too small with the usual potentials, and 2 to 4% with semicore ones, which free the next s and p shells. With either they were about 4% too small at O, and 3% too large at H. In four cells of amorphous InGaZnO₄, semicore potentials raised In's by 10%, Ga's by 9% and Zn's by 4%. No value here is corrected for that. In five defects' cells with the usual potentials, a cutoff of 600 eV or four k-points moved an element's in r²SCAN by under 1% on average. No larger cell was tried, and no second code has repeated a film.", "lab_check": "Against seven measured couplings of Zn, Ga and O in crystalline oxides and hydroxides, r²SCAN's median miss was 20%, which misses our bar of 15%, LAK's 20% and HSE06's 18%. r²SCAN's were 20 to 26% too small at three Ga, 43% at the one Zn, and up to 17% too large at three O. With semicore potentials, which we tried afterwards, its median miss was 18%. We found none at In or H, or in a film.", "series": "Quadrupole couplings: added H atoms in amorphous Ga₂O₃", "cell": {"name": "cell 2, site 148", "atoms_with_no_defect": "Ga72 O108", "side_Å": 12.88, "film's_density_g/cm³": 5.26}, "charge": "−1", "hydrogen_is": "H on metal", "atoms_within_4_Å_of_the_defect_or_described_below,_by_their_numbers_in_this_cell,_xyz_in_Å": "H 180: 0.00 0.00 0.00; Ga 35: -0.68 1.17 0.80; O 143: 1.27 2.06 0.50; O 86: -2.42 0.51 0.68; O 147: -1.34 0.85 -2.12; O 144: 0.30 -2.63 -0.24; O 93: 2.68 -0.29 -0.66; Ga 23: 2.02 1.56 -1.26; Ga 8: -2.67 -0.15 -1.03; O 105: -0.19 1.27 2.59; Ga 14: 2.04 -2.12 -0.35; O 148: 2.03 -0.40 2.14; O 83: -1.12 2.97 0.19; Ga 19: 1.76 1.44 2.24; O 127: -2.03 -1.60 -2.06; Ga 31: -1.06 2.65 -1.95; Ga 2: -0.36 -3.31 1.37; O 110: 0.79 3.05 -1.78; Ga 55: -3.07 -0.96 1.66; Ga 22: -1.14 -0.53 -3.47; Ga 41: -0.63 -3.11 -1.92; O 75: 2.16 0.65 -2.96; Ga 20: 3.60 -0.33 1.09; O 97: -1.99 -2.57 1.93; O 175: 0.11 -1.99 -3.32; Ga 43: 0.78 3.88 0.36", "about_this_form": ["A wider search in r²SCAN has since found a lower form at this site and charge.", "This form came from a search for H on metal, which usually isn't the lowest at this charge: in r²SCAN a hydroxyl beside a metal–metal bond is often lower."], "nuclei": [{"nucleus": "²H of atom 180", "is": "an H on metal", "neighbours_(and_how_many_O_each_metal_has)": "Ga at 1.57 Å (4 O); nearest O at 2.47 and 2.57 Å", "C_Q_MHz": {"r²SCAN": 0.07, "LAK": 0.072, "HSE06": 0.07}, "η": {"r²SCAN": 0.09, "LAK": 0.1, "HSE06": 0.09}}, {"nucleus": "¹⁷O of atom 86", "is": "the most changed O within 4 Å", "neighbours_(and_how_many_O_each_metal_has)": "Ga at 1.84 Å (5 O), Ga at 1.86 Å (4 O), Ga at 1.88 Å (5 O)", "from_the_defect_Å": 2.57, "in_the_perfect_film": "Ga at 1.79 Å (4 O), Ga at 1.85 Å (5 O), Ga at 1.93 Å (5 O)", "moved_from_there_Å": 0.65, "in_the_perfect_film_in_r²SCAN": {"C_Q_MHz": 4.39, "η": 0.72}, "C_Q_MHz": {"r²SCAN": 3.58, "LAK": 3.28, "HSE06": 3.77}, "η": {"r²SCAN": 0.12, "LAK": 0.12, "HSE06": 0.11}}, {"nucleus": "⁷¹Ga of atom 35", "is": "the nearest metal to an H on metal", "neighbours": "O at 1.86, 1.87, 1.95 and 2.17 Å; H at 1.57 Å; nearest metal Ga at 2.85 Å", "from_the_defect_Å": 1.58, "in_the_perfect_film": "O at 1.79, 1.81, 1.82 and 1.97 Å; nearest metal Ga at 2.83 Å", "moved_from_there_Å": 0.53, "in_the_perfect_film_in_r²SCAN": {"C_Q_MHz": 35.0, "η": 0.18}, "C_Q_MHz": {"r²SCAN": -20.7, "LAK": -20.7, "HSE06": -21.2}, "η": {"r²SCAN": 0.83, "LAK": 0.83, "HSE06": 0.83}}], "other_atoms_within_4_Å": {"columns": "the atom (and its neighbours), its distance from the defect in Å, C_Q in MHz in the perfect film in r²SCAN, the same here in r²SCAN, LAK and HSE06, and η here in r²SCAN", "rows": ["O 143 (Ga4) 2.47 -1.97 3.97 3.85 4.06 0.68", "O 147 (Ga3) 2.65 -4.64 5.00 4.71 5.17 0.93", "O 144 (Ga3) 2.65 5.92 6.34 5.96 6.52 0.18", "O 93 (Ga4) 2.77 2.99 3.19 3.02 3.32 0.40", "Ga 23 (5 O) 2.85 11.9 -13.3 -13.4 -13.6 0.75", "Ga 8 (5 O) 2.86 -5.3 -11.3 -11.4 -11.9 0.77", "O 105 (Ga3) 2.89 4.61 4.82 4.46 5.01 0.78", "Ga 14 (4 O) 2.97 24.1 22.7 22.8 23.6 0.88", "O 148 (Ga3) 2.98 3.98 4.24 3.97 4.45 0.54", "O 83 (Ga4) 3.18 2.59 -2.45 -2.33 -2.55 0.85", "Ga 19 (5 O) 3.19 -16.5 -11.3 -11.5 -11.7 0.13", "O 127 (Ga4) 3.31 2.88 2.72 2.50 2.88 0.69", "Ga 31 (5 O) 3.46 -15.1 12.8 13.1 13.3 0.65", "Ga 2 (4 O) 3.60 5.4 5.7 5.6 5.8 0.78", "O 110 (Ga4) 3.62 -2.09 -2.48 -2.39 -2.55 0.76", "Ga 55 (5 O) 3.62 14.8 -9.8 -9.8 -10.1 0.78", "Ga 22 (5 O) 3.69 -13.7 -9.9 -9.8 -10.2 0.32", "Ga 41 (5 O) 3.71 22.7 19.5 19.7 20.2 0.98", "O 75 (Ga3) 3.72 5.84 5.66 5.34 5.82 0.21", "Ga 20 (5 O) 3.77 20.0 18.1 18.1 18.7 0.41", "O 97 (Ga3) 3.78 7.02 7.25 6.91 7.40 0.26", "O 175 (Ga3) 3.87 5.18 5.36 4.98 5.58 0.16", "Ga 43 (6 O) 3.98 -11.7 -22.7 -23.1 -23.5 0.47"]}, "run_times": ["r²SCAN ground state, with core levels and field gradients, in VASP, 2 runs (180 to 181 atoms): 594 to 1,002 s each on 16 vCPUs (AMD EPYC, Intel Xeon).", "LAK ground state, with core levels and field gradients, in VASP (181 atoms): 1,140 s on 16 vCPUs (Intel Xeon).", "HSE06 ground state, with core levels and field gradients, in VASP (181 atoms): 1,910 s on 16 vCPUs (Intel Xeon)."]}